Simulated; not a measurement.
{"formula": "Pb3Zn3V2TeO14", "space_group": "P321", "property": "dielectric response", "method": {"name": "r²SCAN perturbation theory, at 0 K", "program": "dft", "known_error": "In our tests of r²SCAN on salts of Pb or Bi, without spin–orbit coupling, no electronic permittivity under 10 was compared with a measurement."}, "notes": ["The indices and the reflectance, at normal incidence, hold well below the gap and above the vibrations, and the polarisability is by Clausius and Mossotti's relation. A single permittivity is a mean over directions, and the single index and the reflectance follow from the mean electronic permittivity. The principal indices are listed lowest first, and the birefringence is their spread.", "Tensors have x along a and y in the plane of a and b, and a Born tensor is that of the atom at its site's listed position, with a row for each direction of the field. An element's sites are numbered in the structure's order.", "The listed frequencies are harmonic, at Γ and transverse, with each degenerate set given once. Stability away from Γ wasn't calculated.", "The remaining notes are on the crystal's structure and ground state.", "In our tests on thirteen oxides of pentavalent V, the gap in r²SCAN was from 13% narrower than the measured one to 30% wider, and more often wider.", "With spin–orbit coupling a gap in r²SCAN is usually too narrow, so it needn't be nearer the real one than the gap without."], "caution": "Some of these results are doubtful; see the notes after them.", "values": {"static_permittivity": null, "electronic_permittivity": 4.18, "ionic_permittivity": null, "refractive_index": 2.04, "principal_refractive_indices": [2.036, 2.048, 2.048], "birefringence": 0.012, "reflectance_below_the_gap": 0.118, "electronic_polarisability_Å3_per_formula_unit": 41.2, "static_permittivity_tensor": null, "electronic_permittivity_tensor": [[4.19, 0, 0], [0, 4.19, 0], [0, 0, 4.14]], "born_charges_e": [{"site": "Pb", "mean": 3.16, "tensor": [[3.33, 0, 0], [0, 3.36, 0.39], [0, 0.05, 2.8]]}, {"site": "Zn", "mean": 2.39, "tensor": [[2.31, 0, 0], [0, 2.46, -0.22], [0, 0.18, 2.41]]}, {"site": "V", "mean": 3.47, "tensor": [[3.19, 0.01, 0], [-0.01, 3.19, 0], [0, 0, 4.04]]}, {"site": "Te", "mean": 4.94, "tensor": [[5.37, 0, 0], [0, 5.37, 0], [0, 0, 4.09]]}, {"site": "O1", "mean": -2.0, "tensor": [[-1.16, 0.12, 0], [-0.12, -1.16, 0], [0, 0, -3.68]]}, {"site": "O2", "mean": -2.1, "tensor": [[-1.99, 0.53, -0.47], [0.31, -2.38, -0.36], [-0.55, -0.11, -1.94]]}, {"site": "O3", "mean": -1.99, "tensor": [[-2.97, 0.71, 0.49], [0.54, -1.53, -0.42], [0.62, -0.46, -1.47]]}], "infrared_active_frequencies_cm-1": [21, 29, 52, 73, 81, 88, 92, 109, 119, 131, 157, 163, 197, 198, 219, 224, 252, 313, 323, 332, 343, 380, 403, 427, 475, 496, 537, 611, 637, 696, 805, 820, 835, 862], "permittivity_that_each_adds": null, "other_optical_frequencies_cm-1": [88, 104, 161, 176, 282, 438, 565, 718, 836, 865], "highest_polar_longitudinal_frequency_cm-1": 900}, "measured": ["Measured on Pb3Zn3TeO6(VO4)2 (cheremnykhite): refractive index 1.997 (at 589 nm, greatest principal value).", "Measured on Pb3Zn3TeO6(VO4)2 (cheremnykhite): refractive index 1.986 (at 589 nm, least principal value)."], "structure": {"cell": {"a": 8.637, "c": 5.189}, "sites": [["Pb", "3e", 0.393, 0, 0], ["Zn", "3f", 0.7572, 0, 0.5], ["V", "2d", "1/3", "2/3", 0.5492], ["Te", "1a", 0, 0, 0], ["O", "2d", "1/3", "2/3", 0.2263], ["O", "6g", 0.0873, 0.2101, 0.2131], ["O", "6g", 0.1917, 0.7355, 0.6714]], "relaxed_in": "r²SCAN", "starting_structure": "a measured one from the Crystallography Open Database"}, "ground_state": {"method": "r²SCAN", "program": "dft", "energy_above_hull_meV_per_atom": 0, "magnetic_order": "none"}, "notes_on_the_results": {"notes": ["The static permittivity is too unsure to count as a result. It rests on a polar vibration so soft, at 21 cm⁻¹, that a small error in the forces would change it by more than a fifth. As calculated, the static permittivity would be 60.0 in the plane of a and b and 25.0 along c, with a mean of 48.3. The polar vibrations' mean frequency, weighted by what each adds and taken over inverse squares, is only roughly 24 cm⁻¹.", "The lowest optical vibration's kinetic energy is 73% Pb and 17% O, and the highest one's 91% O."]}, "run_times": {"this_property": ["r²SCAN DFPT Γ-point phonons, permittivity and Born charges with their ground state (23 atoms, 36 k-points, further k-points of its own for the field's response): 63 s on 16 vCPUs (AMD EPYC)."]}}